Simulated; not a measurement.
{"formula": "MnRuO4", "space_group": "I4_1md", "property": "relaxed structure and formation energy", "method": {"name": "r²SCAN+U (U = 1.7 eV on Mn)", "program": "dft", "known_error": "On oxides and halides with a U in our tests, it missed measured formation enthalpies by 0.03 eV per atom and volumes by 1% on average. Its competing phases and elements may have used any of our builds. Put on one zero, their energies agreed within 0.13 meV per atom in nine of ten, but about one magnetic run in fifty ended in another state."}, "notes": ["The hull is built from a list of measured and predicted phases of these elements, in the same method. Most of those were relaxed by a learned potential and then loosely by DFT, which in a few left the potential's cell as it was.", "The energies of the metals with a U, and of O₂, F₂ and Cl₂, each have a shift that is fitted to measured formation enthalpies.", "A label such as O1 counts that element's sites, in the structure's order.", "The formation energy is relative to Mn's fitted energy, hcp Ru and O₂'s fitted energy.", "The calculation leaves out spin–orbit coupling, which is strong on Ru, and can change or remove the moments, and with them the order and any gap.", "r²SCAN+U can choose the wrong magnetic order, or give one to a crystal that really has none."], "caution": "Some of these results are doubtful; see the notes after them.", "values": {"formation_energy_eV_per_atom": -1.566, "energy_above_hull_meV_per_atom": 7, "band_gap_eV": 0.23, "gap_is_direct": false, "least_direct_gap_eV": 0.48, "density_g_per_cm3": 6.11, "volume_Å3_per_atom": 9.97, "magnetic_order": "antiferromagnetic", "kind_of_order_is_decided_in_this_method": false, "net_moment_μB_per_formula_unit": 0.0, "dimensions_of_bonding": 3, "is_polar": true, "nearest_neighbours_Å": {"Mn–O": 1.88, "Ru–O": 1.94}, "neighbours": {"Mn": "6 O (2 at 1.88, 2 at 1.92 and 2 at 1.93 Å) [MnO₆ octahedron, angles 80 to 99°]", "Ru": "6 O (2 at 1.94, 2 at 1.95 and 2 at 1.98 Å) [RuO₆ octahedron, angles 77 to 102°]", "O1": "2 Mn at 1.88 and 1.93 Å and 1 Ru at 1.98 Å", "O2": "1 Mn at 1.92 Å and 2 Ru at 1.94 and 1.95 Å"}, "shortest_distances_of_other_pairs_Å": {"Mn–Ru": 2.97, "Mn–Mn": 3.5, "Ru–Ru": 3.5}, "lowest_mixture_of_other_formulas": [{"formula": "Mn2RuO6", "space_group": "P4_2/mnm", "share_of_atoms": 0.75, "formation_energy_eV_per_atom": -1.667, "structure_is_from": "our own calculations"}, {"formula": "RuO2", "space_group": "P4_2/mnm", "share_of_atoms": 0.25, "formation_energy_eV_per_atom": -1.292, "structure_is_from": "the Materials Project"}], "energy_above_that_mixture_meV_per_atom": 7}, "structure": {"cell": {"a": 6.332, "c": 5.966}, "sites": [["Mn", "4a", 0, 0, 0], ["Ru", "4a", 0, 0, 0.498], ["O", "8b", 0, 0.1955, 0.238], ["O", "8b", 0, 0.1944, 0.752]], "relaxed_in": "r²SCAN+U (U = 1.7 eV on Mn)", "before_relaxation": {"source": "a calculated one from the Alexandria database", "space_group": "I4_1md", "cell": {"a": 6.484, "c": 6.097}, "sites": [["Mn", "4a", 0, 0, 0], ["Ru", "4a", 0, 0, 0.4938], ["O", "8b", 0, 0.1949, 0.2441], ["O", "8b", 0, 0.2007, 0.7397]]}}, "notes_on_the_results": {"notes": ["A learned potential took the first steps in at least one of the crystal's relaxations, and DFT finished the one that gave this structure. The crystal may be unstable against a distortion of lower symmetry.", "Through its 6 O, Mn shares edges with 2 Ru, and corners with 4 Mn (Mn–O–Mn 133°) and 4 Ru. Through its 6 O, Ru shares edges with 2 Mn, and corners with 4 Mn and 4 Ru (Ru–O–Ru 128°).", "Another structure of this formula, one from our own calculations in space group P2_1/c, lies 3 meV per atom below the crystal, which counts as a tie, and has nearly the same volume.", "The magnetic order is undecided.", "Occupations of the d shells' natural orbitals, out of 1 for each spin, with U = 1.7 eV on Mn: Mn, majority 0.99 × 3, 0.56, 0.47 and minority 0.30 × 2, 0.14, 0.13, 0.08.", "The electrons with a U may settle in several states, and this is the lowest that a search found in this cell.", "The band gap is indirect, from the zone-boundary point k = (0.5, 0.5, 0.5) to a point near k = (0.11, 0, 0). The least direct gap lies at a point near k = (0.5, 0.28, 0.5). Here k is in the reciprocal axes of the conventional cell.", "The crystal has moments on Ru, which has no U, and in our tests on such compounds so narrow a gap in r²SCAN+U was typically a seventh of HSE06's.", "The search for the ground state also went on from the structure and moments of another calculation of this crystal, which had ended lower than its usual starts, and whose times aren't counted here. That calculation began from its own structure, in space group I4_1md, which may have been a measured one."]}, "run_times": {"relaxation_and_ground_state": ["The learned potential PET-OMat, first guess at the structure, which DFT may not use (12 atoms): 12 s on 4 vCPUs (AMD EPYC).", "r²SCAN+U single point, 3 runs (12 atoms, spin-polarised): from 37 s to 68 s (both of those: 72 k-points) on 4 vCPUs (AMD EPYC), summing to 2.6 min.", "r²SCAN+U single point, 4 runs (spin-polarised): from 32 s (24 atoms, 96 k-points, light settings) to 66 s (12 atoms, 9×9×9 k-mesh) on 16 vCPUs (AMD EPYC), summing to 3.5 min.", "r²SCAN+U search for the lowest filling of the orbitals, 3 runs (12 atoms, 3×3×3 k-mesh, spin-polarised, light settings): 13 s to 2.3 min each on 4 vCPUs (AMD EPYC), summing to 3.3 min.", "r²SCAN+U search for the lowest filling of the orbitals (12 atoms, 3×3×3 k-mesh, spin-polarised, light settings): 6 s on 16 vCPUs (Intel Xeon).", "r²SCAN+U single point, 22 runs (12 atoms): from 10 s (192 k-points, light settings) to 26 s (72 k-points, spin-polarised) on 4 vCPUs (AMD EPYC), summing to 6.2 min.", "r²SCAN+U single point, 21 runs (spin-polarised): from 5 s (12 atoms, 45 k-points, light settings) to 71 s (12 atoms, 9×9×9 k-mesh) on 16 vCPUs, summing to 6.4 min.", "r²SCAN+U relaxation, 8 runs (spin-polarised): from 10 s (12 atoms, 7×7×7 k-mesh, 2 steps) to 63 s (12 atoms, 192 k-points, 2 steps) on 16 vCPUs, summing to 3.5 min.", "r²SCAN+U relaxation, 2 runs (12 atoms, spin-polarised): 62 s (7×7×7 k-mesh, 2 steps) and 10 min (192 k-points, 8 steps) on 16 vCPUs.", "r²SCAN+U single point with band energies, 3 runs (12 atoms, 7×7×7 k-mesh, spin-polarised): from 11 s (bands at 30 k-points) to 39 s (bands at 147 k-points) on 16 vCPUs (Intel Xeon), summing to 62 s.", "Together these used 7.7 vCPU-hours."]}}